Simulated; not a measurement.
{"film": "amorphous In–Ga–Zn oxide (In:Ga:Zn = 3:2:1)", "defect": "an oxygen vacancy", "method": "Plane-wave PAW DFT in VASP 6.6.1, with the potentials In_d, Ga_d_GW, Zn, O and H, at 450 eV, in a periodic amorphous cell of about 72 metal atoms, made self-consistent at the one k-point (¼, ¼, ¼). Each run begins with a rough one in PBEsol, which in a charged cell gives a BRMIX warning, as it starts from neutral atoms. Every run is a single point at a structure that r²SCAN relaxed in our DFT code, in a cell that a learned potential had quenched. A defect's structure is a minimum from a search about one site. It needn't be the lowest there, nor its charge the stable one. The cell has one defect for about 100 O, and a uniform background cancels any charge. Its O are matched to the perfect film's by the least movement, which also names any vacant site, and a distance from the defect is from the nearest of that site and its H. r²SCAN and LAK are meta-GGAs, and HSE06 is a screened hybrid. A shift is a core electron's binding energy, as XPS sees it, less its element's mean in the perfect cell. An initial-state shift has no hole, and is that of the depth of r²SCAN's 1s level, for the metals too. A shift with the hole comes from the cost in total energy of taking an electron from one atom's O 1s, In 3d, Ga 2p or Zn 2p shell and out of the cell, while the valence electrons relax, without spin, and the atoms and the other core electrons are held. That cost less the 1s level's depth is set against its mean over eight O, or two atoms of that metal, drawn at random from the perfect cell, and the difference is added to the initial-state shift. A defect's cell is aligned with the perfect one on the levels of the half of the atoms that lie furthest from the defect. The atoms described are any hydroxyl's O, the nearest metal to any H on metal and, where electrons are trapped, the nearby metal or pair of metals whose spheres gain most s electrons in r²SCAN. Beside an H, those must also match the metals that hold the electrons in our DFT code. If that leaves no O or no metal, the most changed one is added, which is that within 4 Å whose 1s level the defect moves most, up or down. In, Ga and Zn count as bonded to O within 2.65, 2.35 and 2.5 Å, and to H within 2.45, 2.2 and 2.25, and H to O within 1.3.", "film's_making": "The film is modelled by 8 cubic, periodic and stoichiometric cells of 174 atoms, with no surface and no hydrogen of their own. A learned potential cooled each from a melt, at 10 K/ps from 1,900 to 700 K, at no pressure. r²SCAN relaxed the cells to zero pressure, though a cube keeps a shear stress of about 1 GPa, and aged them: it put a vacancy (neutral, and +2) or a proton at each O, or a hydride beside each metal atom, relaxed, undid that and relaxed again, and kept any form that was over 0.04 eV lower with no O–O or metal–metal bond. A wider search can still find lower ones. A sputtered or ALD film isn't made so, and its structure may differ.", "known_errors": "An initial-state shift can have the wrong sign beside a defect: in our first 450 or so defects, r²SCAN's hole added 0.4 to 1.0 eV at a hydroxyl, and took 0.3 to 1.0 eV from a metal with trapped electrons, 0.2 ± 0.1 from a hydride's metal and 0.1 ± 0.2 from an O beside a vacancy. Beside a charged defect that was alone, with no free carriers, the shifts would be roughly 0.2 eV higher for each positive charge and lower for each negative one, which can be 100% of them, and that isn't added. The few drawn atoms leave the zero of the shifts with a hole unsure by about 0.04 eV, or 8% of a shift of 0.5 eV. In five defects' cells, a cutoff of 600 eV or four k-points moved r²SCAN's shifts by at most 0.01 eV, or 2% of their mean size. Between gases, such shifts were within about 5% of those of PySCF with all electrons, though each metal had only two or three gases. No larger cell was tried, and no second code has repeated a film.", "lab_check": "Against hydroxyls' measured O 1s shifts in eight crystalline hydroxides and oxyhydroxides, r²SCAN's were 14% (0.16 eV) off on average, mostly too small, which passes our bar of 25%. LAK's and HSE06's were 12% off. In amorphous InGaZnO₄, ZnGa₂O₄ and ZnAl₂O₄, seven separations of O 1s from a metal's line, less the same in that metal's own oxide, were 92% (0.23 eV) off in r²SCAN, which misses that bar, though the sources themselves scatter by 0.1 to 0.3 eV. The shifts of metal–metal bonds in GaSe and InSe had the right sign and were 33% too small, but are too few for a test. No shift at a vacancy or a hydride was checked.", "series": "XPS shifts: oxygen vacancies in amorphous In–Ga–Zn oxide (In:Ga:Zn = 3:2:1)", "cell": {"name": "cell 4, site 167", "atoms_with_no_defect": "In36 Ga24 Zn12 O102", "side_Å": 13.03, "film's_density_g/cm³": 6.15}, "charge": "0", "metals_about_the_vacant_site_in_the_perfect_film": "In2GaZn", "atoms_within_4_Å_of_the_defect_or_described_below,_by_their_numbers_in_this_cell,_xyz_in_Å": "the vacant site: 0.00 0.00 0.00; Ga 43: -0.40 1.14 0.95; In 10: -1.98 -0.25 -0.71; O 94: 0.96 2.20 -0.03; In 21: 1.90 0.80 -1.52; O 163: -0.15 0.56 2.71; O 156: -1.27 -2.26 1.04; Zn 63: -0.02 -2.92 -0.31; O 112: -1.46 1.21 -2.27; O 159: 1.04 -0.65 -2.70; O 105: -1.42 -2.02 -1.73; Zn 60: -0.41 -1.55 2.59; O 165: -1.40 2.75 1.13; O 121: 1.86 -2.73 0.26; O 160: -3.25 0.50 1.07; O 138: 3.50 0.43 -0.37; Zn 69: -0.11 0.87 -3.62; O 154: 2.56 1.48 2.28; O 129: 1.45 -1.73 3.05; In 17: -0.40 3.77 -0.67", "about_this_form": ["In r²SCAN this form's highest filled level lies 0.3 to 0.7 eV under the conduction edge. "], "atoms": [{"line": "O 1s of atom 154", "is": "the most changed O within 4 Å", "neighbours_(and_how_many_O_each_metal_has)": "Ga at 1.81 Å (4 O), In at 2.07 Å (5 O), In at 2.13 Å (6 O)", "from_the_defect_Å": 3.73, "in_the_perfect_film": "Ga at 1.85 Å (4 O), In at 2.21 Å (6 O), In at 2.21 Å (6 O), Ga at 2.22 Å (5 O)", "moved_from_there_Å": 0.46, "initial-state_shift_in_r²SCAN_eV": -0.27, "of_which_the_change_from_the_perfect_film_eV": -0.42, "shift_with_the_hole_eV": {"r²SCAN": -0.18, "LAK": -0.19, "HSE06": -0.17}}, {"line": "Ga 2p of atom 43", "is": "a metal with a share of the trapped electrons", "neighbours": "O at 1.87, 1.91 and 1.98 Å; nearest metal In at 2.68 Å", "from_the_defect_Å": 1.53, "in_the_perfect_film": "O at 1.83, 1.91, 1.93, 1.93 and 2.22 Å; nearest metal In at 3.05 Å", "moved_from_there_Å": 0.69, "s_electrons_gained_in_r²SCAN": 0.15, "initial-state_shift_in_r²SCAN_eV": 0.13, "of_which_the_change_from_the_perfect_film_eV": 0.1, "shift_with_the_hole_eV": {"r²SCAN": -0.51, "LAK": -0.56, "HSE06": -0.55}}, {"line": "In 3d of atom 10", "is": "a metal with a share of the trapped electrons", "neighbours": "O at 2.12, 2.18, 2.20 and 2.32 Å; nearest metal Ga at 2.68 Å", "from_the_defect_Å": 2.12, "in_the_perfect_film": "O at 2.11, 2.13, 2.16, 2.16 and 2.21 Å; nearest metal Zn at 3.03 Å", "moved_from_there_Å": 0.1, "s_electrons_gained_in_r²SCAN": 0.09, "initial-state_shift_in_r²SCAN_eV": 0.12, "of_which_the_change_from_the_perfect_film_eV": -0.04, "shift_with_the_hole_eV": {"r²SCAN": -0.37, "LAK": -0.42, "HSE06": -0.44}}], "other_atoms_within_4_Å": {"columns": "the atom (and its neighbours), its distance from the defect in Å, its initial-state shift in r²SCAN, and the change in that from the perfect film, in eV", "rows": ["O 94 (In3Ga) 2.40 0.67 0.36", "In 21 (5 O) 2.56 0.31 0.37", "O 163 (In2GaZn) 2.77 0.12 0.09", "O 156 (GaZn2) 2.79 -0.12 0.11", "Zn 63 (5 O) 2.94 -0.17 -0.18", "O 112 (InGaZn) 2.96 -0.12 -0.19", "O 159 (In3Zn) 2.97 -0.26 0.20", "O 105 (In3Zn) 3.01 -0.07 -0.17", "Zn 60 (4 O) 3.05 -0.10 0.04", "O 165 (InGa2Zn) 3.28 0.27 0.10", "O 121 (GaZn2) 3.32 -0.55 -0.13", "O 160 (In3Zn) 3.46 -0.15 -0.21", "O 138 (In2Ga) 3.55 0.08 -0.02", "Zn 69 (5 O) 3.73 -0.03 0.01", "O 129 (In2Zn2) 3.79 -0.33 -0.01", "In 17 (5 O) 3.85 0.57 0.15"]}, "initial-state_shifts_in_r²SCAN_of_the_cell's_101_O": {"mean_change_from_the_perfect_film_of_the_12_within_4_Å_eV": -0.03, "greatest_eV": {"here": 1.0, "at_the_same_sites_in_the_perfect_film": 0.91}, "number_over_+0.8_eV": {"here": 1, "at_the_same_sites_in_the_perfect_film": 1}}, "mean_seconds_for_one_hole_on_16_vCPUs,_with_the_last_two_starting_from_r²SCAN's_orbitals": {"the start in PBEsol": 240, "r²SCAN": 374, "LAK": 526, "HSE06": 3076}, "run_times": ["r²SCAN ground state, with core levels and field gradients, in VASP, 2 runs (173 to 174 atoms): 548 to 839 s each on 16 vCPUs (AMD EPYC).", "single points with a core hole in r²SCAN, then LAK, then HSE06, in VASP, 3 runs (173 atoms): 3,814 to 4,503 s each on 16 vCPUs (AMD EPYC).", "LAK ground state, with core levels and field gradients, in VASP (173 atoms): 922 s on 16 vCPUs (AMD EPYC).", "HSE06 ground state, with core levels and field gradients, in VASP (173 atoms): 3,393 s on 16 vCPUs (AMD EPYC)."]}